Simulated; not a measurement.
{"formula": "CoSb3", "space_group": "Im-3", "property": "a first look at the mean thermal expansion and, from orthorhombic up, each axis's", "method": {"name": "quasi-harmonic phonons in a learned potential, starting from the crystal as relaxed in r²SCAN", "program": "the learned potential PET-MAD", "settings": {"potential": "PET-MAD"}, "run_in": "PET-MAD", "by_quantity": ["bulk modulus: PET-MAD, Reuss's bound at 300 K, on a structure that the potential relaxed and DFT didn't", "Grüneisen parameter, linear thermal expansion: PET-MAD, quasi-harmonic to first order, on a structure that the potential relaxed and DFT didn't, at 300 K", "heat capacity: PET-MAD, quasi-harmonic to first order, at constant pressure, on a structure that the potential relaxed and DFT didn't, at 300 K", "mean linear thermal expansion: PET-MAD, quasi-harmonic to first order, on a structure that the potential relaxed and DFT didn't"], "in_general": "The potential, not DFT, relaxes the crystal, whose phonons are calculated with it pulled and pushed. Grüneisen's relation gives the expansion, at the volume of 0 K. A potential's phonons can change erratically with strain. Which axis expands most is often wrong. The potential gives the forces and stresses. Our own scripts relax the crystal and take its compliance and force constants by finite differences, phonopy interpolates those, and the scripts sum over the modes.", "caveats": ["This first-order formula was chosen here over the full quasi-harmonic one because it matched measured expansions better, and this crystal may have been among those compared."]}, "structure": {"cell": {"a": 9.056}, "sites": [["Co", "8c", 0.25, 0.25, 0.25], ["Sb", "24g", 0, 0.1586, 0.334]], "relaxed_in": "r²SCAN", "starting_structure": "a measured one from the Crystallography Open Database"}, "values": {"mean_linear_thermal_expansion_at_300_K_by_a_learned_potential_in_10⁻⁶/K": 8.4, "mean_linear_thermal_expansion_from_300_to_1000_K_by_a_learned_potential_in_10⁻⁶/K": 8.8, "mean_Grüneisen_parameter_at_300_K_by_a_learned_potential": 1.28, "thermal_pressure_coefficient_at_300_K_by_a_learned_potential_in_MPa/K": 2.15, "Reuss_bulk_modulus_at_300_K_by_a_learned_potential_in_GPa": "83.7 (and 86.3 at 0 K without vibrations)", "heat_capacity_at_constant_pressure_at_300_K_by_a_learned_potential_in_J/(K·mol_of_atoms)": 23.9, "thermal_expansion_along_a_at_300_K_by_a_learned_potential_in_10⁻⁶/K": 8.4, "thermal_expansion_along_b_at_300_K_by_a_learned_potential_in_10⁻⁶/K": 8.4, "thermal_expansion_along_c_at_300_K_by_a_learned_potential_in_10⁻⁶/K": 8.4}, "notes_on_the_results": {"notes": ["Thermal expansion, quasi-harmonic to first order, in the learned potential PET-MAD, which learned r²SCAN. The potential itself relaxed the crystal, to 23.25 Å³ per atom, and every value here is for that structure, which DFT didn't relax. The phonons are on a dense mesh, with the crystal pulled and pushed a little. It leaves out electrons, spins, defects, melting and other changes of phase, and any anharmonicity beyond the modes' shift with strain.", "At 300 K the mean linear coefficient is 8.4 × 10⁻⁶/K. The mean coefficient is 5.4 at 100 K, 7.8 at 200 K, 8.6 at 400 K, 8.8 at 500 K, 8.9 at 700 K, 8.9 at 1000 K and 8.9 at 1300 K, and averages 8.8 from 300 to 1000 K. The modes and the stiffness are kept as at 0 K, so a real crystal's coefficient usually rises further when hot.", "At 300 K the coefficient is the mean Grüneisen parameter, 1.28, times the heat capacity, 1.68 J/(K cm³), over three times the bulk modulus, 85.3 GPa by Reuss's bound, all at the volume that zero-point motion gives at 0 K. The first two multiply to the thermal pressure coefficient, by which the pressure rises at fixed volume: 2.15 MPa/K.", "The lowest third of the modes, at 89 cm⁻¹ on average and with 95% of their kinetic energy on Sb, have a Grüneisen parameter of 0.73, and add 1.7 × 10⁻⁶/K to the mean coefficient. For the middle third (146 cm⁻¹, 96% on Sb) those are 1.40 and 3.1, and for the highest (235 cm⁻¹, 65% on Co) 1.74 and 3.6.", "Zero-point motion changes the static crystal's volume by +0.34%, and warming to 300 K by a further +0.52%. That takes the bulk modulus from the static crystal's 86.3 GPa to 83.7. The heat capacity at 300 K is 23.6 J/(K·mol of atoms) at constant volume, and 23.9 at constant pressure."]}, "run_times": {"this_calculation": ["The learned potential PET-MAD, relaxation (16 atoms): 16 s on 4 vCPUs (AMD EPYC).", "The learned potential PET-MAD, relaxation, and quasi-harmonic phonons in supercells (16-atom unit cell): 3.0 min on 4 vCPUs (AMD EPYC).", "Together these used 13 vCPU-minutes."]}}